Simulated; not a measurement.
{"material": "amorphous Al₀.₈Zr₀.₂O₁.₆ on 3C-SiC", "family": "amorphous insulators on silicon, germanium and other cubic channels", "design": {"channel": "3C-SiC", "host": "Al", "guest": "Zr", "share": 0.2, "nitrogen": 0}, "what": "one cell of amorphous Al₀.₈Zr₀.₂O₁.₆", "formula": "Al36Zr9O72", "method": "Quenched from the melt with the learned potential PET-MAD, which also gave the vibrations, and relaxed with its cell in r²SCAN (our DFT code). The gap with vibrations is from one snapshot, so its difference from the gap at rest is noisy. A gap is at Γ. It passes over one filled level for every 20 anions, and up to as many empty ones that are spread over fewer than ten atoms. The number of empty levels that are passed over is 1 in r²SCAN, 1 in HSE06, and in dielectric-dependent PBE0 2 at rest and 0 in the snapshot. So those four gaps may not all end on the same level. With no empty level passed over in each, and the same filled ones, the gaps would be 4.13, 5.34, 7.03 and 6.78 eV. Our DFT code is version 0.2.0, and VASP is version 6.6.1, in our patched build r10. PET-MAD gives forces in two ways, as the gradient of its energy and by a quicker direct prediction, which needn't agree with it. This cell was quenched with the gradient, and the glasses in the method's own check against measurements with the direct forces. The optical permittivity is from r²SCAN in VASP.", "check_against_measurements": {"summary": "This method failed its check, against internal photoemission from one group on 12 channels and photoemission from seven groups on silicon. Between channels, a change in the insulator's conduction edge over the channel's valence edge was 0.68 eV off (root mean square), where 0.5 was allowed and predicting no change gives 0.70. A change of insulator was 0.69 eV off for electrons, against 0.64, and 0.87 for holes, against 0.92. Without silica, both were about twice as far off as predicting no change. Against internal photoemission, the conduction edges of insulators other than silica lay 0.5 eV too low on silicon, on average, and 0.5 eV too high on germanium. Barriers for holes were 0.7 eV too high on average, and Al₂O₃'s and HfO₂'s on silicon 0.9 to 2.3 eV too high. Nine of the alloy channels weren't compared, SiGe among them. The channel's gap, which the barrier for electrons subtracts, is unchecked, as are the density, the permittivity and the bonds.", "properties": {}}, "caveats": ["By our own rule, a cell is partly crystallised if its cations' strongest Bragg peak is over half a perfect crystal's. Glassy ones have 0.15 to 0.4 of it, and some lie between.", "The hybrid's gaps of these glasses can miss those of real films by about 2 eV either way. Silica's is 9.9 eV against a measured 8.9 (Afanas'ev and Stesmans, 2000)."], "quench_ps": 14.1, "partly_crystallised": false, "density_g_cm3": 3.361, "optical_permittivity_zz": 2.94, "gap_ev": {"r2scan": 4.369, "hse06": 5.517, "dielectric_dependent_pbe0": 7.489, "dielectric_dependent_pbe0_with_vibrations": 6.779}, "cations": {"Al": {"anions_around": 4.417, "median_bond_angstrom": 1.803}, "Zr": {"anions_around": 6.444, "median_bond_angstrom": 2.135}}, "largest_force_left_ev_angstrom": 0.041, "structure_from_learned_potential": {"lattice_angstrom": [[11.333, 0.0, 0.0], [0.0, 11.333, 0.0], [0.0, 0.0, 11.333]], "sites_fractional": [["O", 0.6004, 0.1345, 0.1283], ["O", 0.7875, 0.2151, 0.3215], ["O", 0.78, 0.8224, 0.4653], ["O", 0.2479, 0.5532, 0.2006], ["O", 0.6637, 0.4874, 0.9586], ["O", 0.2353, 0.799, 0.1082], ["O", 0.6321, 0.277, 0.8956], ["Al", 0.0844, 0.9092, 0.5545], ["O", 0.3186, 0.6017, 0.9984], ["O", 0.0184, 0.9487, 0.4126], ["O", 0.5244, 0.3259, 0.7146], ["O", 0.8161, 0.464, 0.2531], ["O", 0.1009, 0.6252, 0.9458], ["O", 0.2041, 0.6003, 0.4586], ["Al", 0.8638, 0.7741, 0.8643], ["O", 0.6071, 0.6467, 0.3685], ["Al", 0.7162, 0.4767, 0.1091], ["Al", 0.5667, 0.4928, 0.3573], ["O", 0.1825, 0.1321, 0.2965], ["Zr", 0.1246, 0.1422, 0.6863], ["O", 0.7647, 0.3143, 0.0948], ["Al", 0.8557, 0.3139, 0.2205], ["Zr", 0.1317, 0.4148, 0.2134], ["Al", 0.7418, 0.4216, 0.5752], ["Al", 0.3928, 0.8136, 0.1298], ["O", 0.6654, 0.9585, 0.6577], ["Al", 0.4926, 0.0716, 0.0281], ["O", 0.7228, 0.2573, 0.5868], ["O", 0.8173, 0.0522, 0.1263], ["Al", 0.0916, 0.0844, 0.4055], ["Al", 0.7967, 0.504, 0.8705], ["Al", 0.6716, 0.2657, 0.7361], ["O", 0.1769, 0.0547, 0.5366], ["O", 0.3896, 0.9492, 0.0466], ["Zr", 0.8511, 0.0375, 0.6955], ["Zr", 0.4079, 0.4937, 0.1408], ["Al", 0.6507, 0.9382, 0.821], ["O", 0.2101, 0.3578, 0.3818], ["O", 0.9442, 0.4293, 0.858], ["O", 0.2779, 0.4271, 0.8146], ["Al", 0.5595, 0.4106, 0.867], ["O", 0.9544, 0.1957, 0.714], ["Al", 0.3712, 0.5297, 0.8791], ["O", 0.7829, 0.5652, 0.5143], ["O", 0.4187, 0.2514, 0.466], ["Al", 0.2758, 0.8995, 0.7343], ["O", 0.9064, 0.8417, 0.2372], ["O", 0.9291, 0.1904, 0.9593], ["O", 0.0453, 0.5762, 0.1435], ["Al", 0.2212, 0.4538, 0.6746], ["Al", 0.0625, 0.3458, 0.4679], ["Al", 0.1208, 0.7035, 0.816], ["Al", 0.8813, 0.5121, 0.3941], ["O", 0.3973, 0.1701, 0.9597], ["O", 0.5961, 0.429, 0.4963], ["O", 0.1386, 0.2513, 0.8331], ["O", 0.9989, 0.2635, 0.1848], ["Al", 0.4727, 0.3524, 0.5691], ["O", 0.7092, 0.6532, 0.1503], ["O", 0.5726, 0.8083, 0.8143], ["Al", 0.9851, 0.2804, 0.8439], ["Al", 0.9281, 0.8095, 0.395], ["O", 0.1212, 0.3917, 0.0295], ["O", 0.3079, 0.3281, 0.1618], ["O", 0.0183, 0.9858, 0.6751], ["O", 0.6635, 0.0131, 0.3444], ["Al", 0.8361, 0.2158, 0.477], ["Al", 0.0149, 0.5017, 0.9874], ["O", 0.0191, 0.7645, 0.5195], ["O", 0.733, 0.4258, 0.7383], ["O", 0.4148, 0.4846, 0.3372], ["O", 0.1277, 0.3454, 0.6106], ["O", 0.9055, 0.6584, 0.3434], ["Zr", 0.7365, 0.1683, 0.9838], ["O", 0.9866, 0.7578, 0.7812], ["Al", 0.2952, 0.4845, 0.4334], ["O", 0.8752, 0.3763, 0.4922], ["Al", 0.7003, 0.9578, 0.4899], ["O", 0.3483, 0.4518, 0.579], ["O", 0.7519, 0.142, 0.796], ["Zr", 0.2724, 0.2865, 0.9601], ["O", 0.4619, 0.6701, 0.1436], ["O", 0.4345, 0.4118, 0.9709], ["O", 0.8056, 0.9151, 0.8297], ["Zr", 0.2124, 0.9642, 0.9865], ["O", 0.8632, 0.538, 0.0233], ["Al", 0.6143, 0.668, 0.7727], ["O", 0.5148, 0.85, 0.2327], ["O", 0.6104, 0.0262, 0.9375], ["Al", 0.7124, 0.105, 0.2341], ["O", 0.0209, 0.4478, 0.3552], ["Al", 0.0311, 0.1521, 0.075], ["O", 0.1823, 0.142, 0.0338], ["O", 0.8177, 0.0602, 0.5204], ["O", 0.4151, 0.9206, 0.6917], ["O", 0.5466, 0.8956, 0.4812], ["O", 0.2033, 0.8258, 0.6173], ["O", 0.7649, 0.6539, 0.8223], ["Al", 0.1901, 0.6473, 0.0799], ["Al", 0.6959, 0.6908, 0.4928], ["Al", 0.9067, 0.9241, 0.1081], ["Al", 0.146, 0.6874, 0.5641], ["O", 0.5054, 0.5585, 0.8059], ["Al", 0.5876, 0.7085, 0.226], ["O", 0.1653, 0.603, 0.6977], ["O", 0.0008, 0.2008, 0.4556], ["Zr", 0.335, 0.2121, 0.3173], ["O", 0.5836, 0.4595, 0.2021], ["O", 0.604, 0.7083, 0.6182], ["O", 0.4179, 0.0624, 0.2944], ["Zr", 0.8859, 0.6692, 0.1643], ["Al", 0.5371, 0.8562, 0.6353], ["O", 0.8839, 0.7955, 0.0202], ["O", 0.2162, 0.0305, 0.8048], ["Al", 0.5161, 0.9597, 0.3425], ["O", 0.2239, 0.8171, 0.8602], ["O", 0.0407, 0.9886, 0.0643]]}, "structure_after_r2scan": {"lattice_angstrom": [[11.529, 0.003, -0.063], [0.003, 11.264, -0.064], [-0.063, -0.064, 11.201]], "sites_fractional": [["O", 0.6004, 0.1368, 0.1274], ["O", 0.7892, 0.2136, 0.3194], ["O", 0.7785, 0.8234, 0.4669], ["O", 0.2479, 0.5547, 0.2017], ["O", 0.6663, 0.4871, 0.959], ["O", 0.2408, 0.8013, 0.1097], ["O", 0.6309, 0.2745, 0.8956], ["Al", 0.0831, 0.9085, 0.5547], ["O", 0.3165, 0.5987, 0.9987], ["O", 0.0148, 0.9487, 0.4138], ["O", 0.5256, 0.3262, 0.714], ["O", 0.8171, 0.4633, 0.2529], ["O", 0.1019, 0.6247, 0.9471], ["O", 0.2092, 0.6045, 0.4552], ["Al", 0.8647, 0.7725, 0.8629], ["O", 0.6066, 0.6485, 0.3672], ["Al", 0.7146, 0.4767, 0.112], ["Al", 0.5648, 0.4949, 0.3584], ["O", 0.1809, 0.1298, 0.2973], ["Zr", 0.1236, 0.1402, 0.6889], ["O", 0.7659, 0.3147, 0.0936], ["Al", 0.8571, 0.3128, 0.2201], ["Zr", 0.1293, 0.4198, 0.2147], ["Al", 0.7396, 0.4206, 0.5738], ["Al", 0.3964, 0.8149, 0.1265], ["O", 0.6644, 0.9594, 0.6579], ["Al", 0.4946, 0.0733, 0.0245], ["O", 0.7206, 0.256, 0.5837], ["O", 0.8124, 0.0488, 0.1253], ["Al", 0.089, 0.0831, 0.4047], ["Al", 0.7965, 0.5033, 0.8708], ["Al", 0.6712, 0.2648, 0.7347], ["O", 0.1743, 0.0536, 0.5368], ["O", 0.3923, 0.9491, 0.0408], ["Zr", 0.8542, 0.0375, 0.6963], ["Zr", 0.4067, 0.4945, 0.1422], ["Al", 0.6553, 0.9373, 0.8203], ["O", 0.2098, 0.3593, 0.3807], ["O", 0.943, 0.4296, 0.8568], ["O", 0.2808, 0.4246, 0.8153], ["Al", 0.5607, 0.4096, 0.869], ["O", 0.9557, 0.1952, 0.7138], ["Al", 0.3743, 0.5289, 0.8789], ["O", 0.7804, 0.5653, 0.5148], ["O", 0.4185, 0.2522, 0.4628], ["Al", 0.2765, 0.8969, 0.7348], ["O", 0.9039, 0.8426, 0.2386], ["O", 0.9311, 0.1893, 0.9609], ["O", 0.0453, 0.5788, 0.1467], ["Al", 0.2222, 0.4522, 0.6751], ["Al", 0.066, 0.3439, 0.4668], ["Al", 0.1193, 0.7024, 0.8162], ["Al", 0.8803, 0.5118, 0.397], ["O", 0.3961, 0.1709, 0.9594], ["O", 0.5936, 0.4304, 0.4974], ["O", 0.1367, 0.2515, 0.836], ["O", 0.9994, 0.2647, 0.1876], ["Al", 0.4722, 0.3537, 0.5689], ["O", 0.7101, 0.6521, 0.1495], ["O", 0.5752, 0.8094, 0.8146], ["Al", 0.9854, 0.2807, 0.846], ["Al", 0.9246, 0.8101, 0.397], ["O", 0.1169, 0.3914, 0.0306], ["O", 0.3059, 0.3289, 0.1598], ["O", 0.0186, 0.9843, 0.6777], ["O", 0.6597, 0.0174, 0.3462], ["Al", 0.8365, 0.2155, 0.4768], ["Al", 0.0139, 0.5034, 0.9877], ["O", 0.0191, 0.7628, 0.5187], ["O", 0.7329, 0.4246, 0.7381], ["O", 0.415, 0.4867, 0.3382], ["O", 0.1297, 0.3432, 0.6107], ["O", 0.9018, 0.6584, 0.3451], ["Zr", 0.7385, 0.1681, 0.9828], ["O", 0.9858, 0.7539, 0.7813], ["Al", 0.2963, 0.4861, 0.4326], ["O", 0.8706, 0.3756, 0.4918], ["Al", 0.6983, 0.9593, 0.4911], ["O", 0.3473, 0.4512, 0.5798], ["O", 0.7564, 0.1444, 0.7956], ["Zr", 0.2727, 0.2869, 0.9624], ["O", 0.4644, 0.6703, 0.1399], ["O", 0.4378, 0.4129, 0.9723], ["O", 0.8077, 0.9152, 0.8302], ["Zr", 0.2146, 0.9649, 0.9891], ["O", 0.8648, 0.5392, 0.0228], ["Al", 0.615, 0.6673, 0.7734], ["O", 0.519, 0.8522, 0.228], ["O", 0.6111, 0.0286, 0.9339], ["Al", 0.7102, 0.1047, 0.2334], ["O", 0.0207, 0.4507, 0.3608], ["Al", 0.0348, 0.1534, 0.0763], ["O", 0.1833, 0.1419, 0.036], ["O", 0.8178, 0.0597, 0.5213], ["O", 0.4126, 0.914, 0.6887], ["O", 0.5469, 0.8958, 0.4802], ["O", 0.2009, 0.8255, 0.6167], ["O", 0.7645, 0.6541, 0.8219], ["Al", 0.192, 0.6489, 0.0809], ["Al", 0.6957, 0.6917, 0.4929], ["Al", 0.9077, 0.9253, 0.1089], ["Al", 0.1454, 0.6866, 0.5618], ["O", 0.5064, 0.5591, 0.8075], ["Al", 0.5896, 0.7092, 0.2227], ["O", 0.1636, 0.601, 0.6963], ["O", 0.9997, 0.2011, 0.4542], ["Zr", 0.3317, 0.2099, 0.3149], ["O", 0.5824, 0.4602, 0.2026], ["O", 0.6038, 0.7075, 0.6175], ["O", 0.4148, 0.06, 0.2909], ["Zr", 0.885, 0.6693, 0.1646], ["Al", 0.5365, 0.8556, 0.6352], ["O", 0.8857, 0.7949, 0.02], ["O", 0.2186, 0.0294, 0.806], ["Al", 0.5157, 0.9614, 0.3415], ["O", 0.2227, 0.8152, 0.86], ["O", 0.0404, 0.9898, 0.0682]]}, "run_times": ["r²SCAN and HSE06 on the channel's crystal in our DFT code (8 atoms): 9 s on 16 vCPUs (AMD EPYC).", "melt and quench of the insulator on the channel with PET-MAD, 10 runs (241 atoms): 637 to 1,521 s each on 16 vCPUs (AMD EPYC, Intel Xeon).", "r²SCAN relaxation of the stack in our DFT code, 10 runs (241 atoms): 61 to 133 s each on 16 vCPUs (AMD EPYC, Intel Xeon).", "melt, quench and vibrations of the glass with PET-MAD, on its energy's gradient, 6 runs (117 atoms): 4,792 to 5,523 s each on 4 vCPUs (AMD EPYC).", "r²SCAN relaxation of the glass in our DFT code, 6 runs (117 atoms): 91 to 323 s each on 16 vCPUs (AMD EPYC, Intel Xeon).", "levels of the glass in our DFT code, once with HSE06 and twice with dielectric-dependent PBE0, 6 runs (117 atoms): 148 to 467 s each on 16 vCPUs (AMD EPYC, Intel Xeon)."]}